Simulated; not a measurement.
{"formula": "Li2SiSe3", "space_group": "Cmc2_1", "property": "refractive index and optical absorption", "method": {"name": "r²SCAN by independent particles, moved to HSE06's gap, without excitons, local fields, phonons or spin–orbit coupling", "program": "dft", "known_error": "In our tests on 54 crystals with direct gaps over 1.2 eV, it missed the refractive index measured below the gap by 3% on average, while Abbe numbers were about a quarter too high, and absorption near the edge was often only half the measured."}, "notes": ["The onsets share the error of HSE06's gap. In our tests on 150 semiconductors to which it gave 1 to 4 eV, HSE06 missed the measured gap by 0.3 eV on average, and was up to about 1 eV too narrow in ionic ones.", "Coordinates of k are in the reciprocal axes of the conventional cell.", "The remaining notes are on the crystal's structure and ground state.", "The gap in r²SCAN is typically 20 to 30% too narrow, by our tests."], "structure": {"cell": {"a": 12.222, "b": 7.115, "c": 6.362}, "sites": [["Li", "8b", 0.1649, 0.1526, 0], ["Si", "4a", 0, 0.3371, 0.4847], ["Se", "4a", 0, 0.3544, 0.8587], ["Se", "8b", 0.154, 0.1924, 0.3948]], "relaxed_in": "r²SCAN", "starting_structure": "a calculated one, made by putting other elements into a structure from the Materials Project or the Crystallography Open Database and relaxing it with the learned potential PET-OMat"}, "values": {"refractive_index_at_long_wavelengths": 2.2, "electronic_permittivity": 4.86, "refractive_index_at_589_nm": 2.31, "refractive_index_at_589_nm_by_polarisation": {"along a": 2.31, "along b": 2.26, "along c": 2.36}, "birefringence_at_long_wavelengths": 0.068, "birefringence_at_589_nm": 0.096, "abbe_number": 15, "onset_of_direct_absorption_at_1_per_μm_eV": 3.51, "onset_above_band_gap_eV": 0.23, "onset_of_direct_absorption_at_10_per_μm_eV": 3.91, "direct_absorption_at_589_nm_per_μm": 0, "efficiency_of_an_ideal_solar_cell_0.5_μm_thick_by_direct_absorption_percent": 1.1}, "ground_state": {"method": "r²SCAN", "program": "dft", "energy_above_hull_meV_per_atom": 9, "magnetic_order": "none"}, "notes_on_the_results": {"notes": ["Every transition is moved up by 0.55 eV, which makes the least direct gap 3.46 eV, as in HSE06. The band gap in HSE06 is 3.28 eV, and without phonons nothing is absorbed between the two.", "The transition across r²SCAN's least direct gap, at a point near k = (1, 0.25, 0.29), is weak: its Kane energy 2|p|²/m is 0.20 eV, as a mean over polarisations (0.60 along a, 0.00 along b and 0.00 along c). The first transition at that point whose mean Kane energy is 1 eV or more lies 0.84 eV higher.", "Some polarisation reaches 1 per μm at 3.47 eV, and at 3.81 eV all of them do, a spread of 0.34 eV. By axis, it is first reached at 3.47 eV along a, 3.81 eV along b and 3.65 eV along c.", "Up to 10 eV, the mean ε₂, smoothed by 0.1 eV, has peaks of 3.9 at 4.4 eV and 8.4 at 6.7 eV.", "The remaining notes are on the crystal's structure and ground state.", "An estimate puts this formula's other structure higher. It rests on a stored DFT result in the DFT code's r²SCAN+rVV10, shifted by a fit to the scale of the DFT code's r²SCAN. Only the shift depends on a structure that a learned potential relaxed."]}, "run_times": {"this_property": ["HSE06 single point with band energies (12 atoms, 36 k-points, bands at 7 k-points): 24 s on 16 vCPUs (AMD EPYC 9R45).", "r²SCAN single point with independent-particle optics (12 atoms, 72 k-points, 36-point k-mesh for the optics, 110 bands, k·p interpolation between the k-points): 57 s on 4 vCPUs (Intel Xeon).", "r²SCAN single point with independent-particle optics (12 atoms, 72 k-points, 1 k-point for the optics, 24 empty bands): 25 s on 4 vCPUs (Intel Xeon).", "Together these used 12 vCPU-minutes."]}}